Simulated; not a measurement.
{"formula": "CeEuCu4Si4", "space_group": "P4/mmm", "property": "electric field gradients and quadrupole couplings", "method": {"name": "r²SCAN", "program": "dft", "known_error": "In our tests on 74 crystals, none a known magnet or with a U, 83 quadrupole couplings lay typically 10% from the measured ones, but small ones can be far off, and in four salts with nearly degenerate d orbitals Fe's Mössbauer splittings were mostly 1.6 to 3 times too large."}, "notes": ["The gradients are for atoms at rest. Vzz is the tensor's principal value of largest size. A coupling is the size of eQVzz/h, for the isotope's tabulated quadrupole moment Q (Stone, IAEA, INDC(NDS)-0833, 2021). A site's number counts its element's sites in the structure's order.", "Spin–orbit coupling is left out, which can move the gradients at and beside Ce and Eu. In our tests it moved some heavy elements' by next to nothing, and Bi's in Bi₂Se₃ by over half.", "We haven't compared a gradient at Eu with measurement, so the known error doesn't cover it.", "The gradients are those of the magnetic state, whose order, uneven filling of the orbitals or slight distortion can give a site a gradient or an asymmetry that the structure's symmetry forbids. Where it makes a site's atoms differ, the largest is given. An NQR line leaves out the hyperfine field of that order, which would split it.", "The remaining notes are on the crystal's structure and ground state.", "r²SCAN leaves the 4f electron of trivalent Ce at the Fermi level, which can make an insulator a metal. A partly filled 4f shell has several states in r²SCAN, and a calculation can end in one that is up to 0.1 eV per atom above the lowest. r²SCAN puts Eu's filled 4f levels too high, which narrows the gap of a compound of divalent Eu or closes it, and its volume can be 5% too small. It also binds trivalent Eu too weakly, by about 0.6 eV for each Eu atom beyond its usual error, in our test against measurement.", "r²SCAN can give a metal moments that are too large, or that the real one lacks, and can choose the wrong order."], "caution": "Some of these results are doubtful; see the notes after them.", "structure": {"cell": {"a": 4.08, "c": 9.844}, "sites": [["Ce", "1a", 0, 0, 0], ["Eu", "1d", 0.5, 0.5, 0.5], ["Cu", "4i", 0, 0.5, 0.2494], ["Si", "2g", 0, 0, 0.3781], ["Si", "2h", 0.5, 0.5, 0.1213]], "relaxed_in": "r²SCAN", "starting_structure": "a guess, made by putting other elements into another crystal's structure, and relaxing or resizing it with learned potentials"}, "values": {"sites": {"Ce": {"Vzz_1e21_V_per_m2": null}, "Eu": {"Vzz_1e21_V_per_m2": 2.07, "asymmetry": 0.0, "isotope": "151Eu", "quadrupole_coupling_size_MHz": 45.2, "highest_NQR_line_MHz": 13.6}, "Cu": {"Vzz_1e21_V_per_m2": -1.27, "asymmetry": 0.49, "Vzz_axis": "along c", "isotope": "63Cu", "quadrupole_coupling_size_MHz": 6.77, "highest_NQR_line_MHz": 3.52}, "Si1": {"Vzz_1e21_V_per_m2": 1.81, "asymmetry": 0.0}, "Si2": {"Vzz_1e21_V_per_m2": 1.88, "asymmetry": 0.0}}}, "ground_state": {"method": "r²SCAN", "program": "dft", "energy_above_hull_meV_per_atom": 5, "magnetic_order": "ferrimagnetic"}, "notes_on_the_results": {"notes": ["In 10²¹ V/m², Vzz comes out as +3.98 (asymmetry 0.00) at Ce. That isn't given as a value, since the f shell may be partly filled, and this calculation can't be relied on for which of its orbitals are filled.", "By Löwdin's projections, Cu's d orbitals hold 9.68 electrons, and dxy + dx²−y² − (dxz + dyz)/2 − dz² is +0.02, with z along the axis of Vzz. These counts move charge from anions to cations, so they compare only between sites with like neighbours, and to about 0.03 electron. A positive imbalance makes Vzz more positive, but uneven p orbitals, which aren't counted, often outweigh it.", "At Eu, Si1 and Si2, a coarser mesh of k-points may change the gradient by up to a quarter, or by 0.04 × 10²¹ V/m² where it is small."]}, "run_times": {"this_property": ["r²SCAN single point with electric field gradients, 3 runs (10 atoms, spin-polarised): from 2.4 min (1,152 k-points) to 9.4 min (2,352 k-points) on 16 vCPUs (Intel Xeon), summing to 17 min.", "r²SCAN single point (10 atoms, 576 k-points, spin-polarised): 4.7 min on 16 vCPUs (Intel Xeon).", "Together these used 5.7 vCPU-hours."]}}